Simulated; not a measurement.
{"material": "amorphous SnO₂", "defect": "interstitial Mg", "method": "These results are calculated by density functional theory, in the hybrid HSE06 unless a key names another functional. The film is modelled by 6 periodic cells, with no surface, which were chosen from 8 for a low energy and a wide gap. First the learned potential PET-MAD-S 1.6 quenched them from the melt at about 60 K/ps, with springs to keep hot anions from pairing. r²SCAN then aged each by keeping whichever of over 100 local disturbances lowered it, and r²SCAN+rVV10 relaxed it to zero stress. Plain r²SCAN then relaxed its atoms once more. Each site is a random hollow of a cell. The film only relaxes about the defect, and isn't melted or annealed with it, so an impurity that was there during growth may be bonded otherwise. The search can move the defect by a bond or more, and to another place at each charge. Our plane-wave PAW DFT code relaxed each charge at fixed volume and spin, first in r²SCAN (500 eV) from distorted starts and from the neighbouring charges' structures, and then in HSE06 (450 eV) from the best of those, at the k-point (¼, ¼, ¼), with Γ too for the band edges. Spin–orbit coupling and zero-point motion are left out. Charged cells have Kumagai and Oba's correction, and vertical levels that of Gake et al., both in our own code, with the film's dielectric constants from perturbation theory in r²SCAN, at Γ in one to three of its cells.", "known_error": "In our tests, mostly on vacancies, H and main-group guests in oxides and nitrides, a site's thermodynamic level in HSE06 moved by 0.05 eV in VASP at the same structures (root mean square), by 0.2 in a cell four times as large, and by 0.2 with 60% more starts, which moved a mean of six sites by 0.1. Most hardly moved, and a few by 1 eV or more. Those starts moved HSE06's vertical levels by 0.4 eV, and formation energies in both HSE06 and r²SCAN by 0.2, apart from two sites in Si₃N₄. Where we compared them, HSE06's gaps of such cells lay from about 1.5 eV under measured ones (SiO₂ and AlN) to about 1 over (Nb₂O₅), so whether a level near an edge is in a real film's gap isn't settled.", "check_against_measurements": "In HSE06, eleven vertical levels in amorphous oxides were 0.9 eV from measured absorption, photoemission and detrapping energies (root mean square), which misses our bar of 0.6, though an absorption also has the attraction that these leave out. The error in a change was 1.2 eV, against 2.1 for predicting none. HSE06's thermodynamic levels in two silicate glasses failed against redox potentials in melts: under 80% of pairs were in order, and changes were worse than predicting none. A melt compensates each charge and these cells don't, and the errors follow the defect's charge, by about 1 eV for each unit.", "definitions": "A level is the Fermi level at which two relaxed charges are equal in energy, whatever barrier lies between them. A vertical level keeps the atoms of its first charge, and has no attraction between electron and hole. Each method's edges are its own highest filled and lowest empty levels of the same cell with nothing added. They can be tail states, and they and the film's own traps can lie on the miscoordinated atoms that a fast quench leaves. U is the level at which a charge gains an electron less that at which it loses one. It is given only at sites where every carrier is on or beside the defect, and the spin on the Mg changes in both steps with no bond between anions made or broken, so its mean needn't be the difference of the mean levels. A carrier counts as spread if under about half of it lies in a sphere of 15 atoms' volume. So small a cell can't hold a shallow, hydrogen-like state. A state with no unpaired electron is spin-restricted. Each method has its own state of each charge, which is the lowest that it found, except that one with a spread carrier has to be 0.7 eV lower to count, and one with a carrier trapped elsewhere 0.5 eV. Charges that weren't tried can be lower, as the film itself can trap further carriers. A bond is any contact within 0.45 Å of the covalent radii's sum that no third atom bridges at over 80°. Formation energies have the Fermi level at the method's own valence edge, and exchange atoms with hcp Mg. They leave out what the glass itself gained, where undoing the defect shows a gain. If the Mg held all the change, its formal valence would be the charge. An atom's spin or share is that in its Voronoi cell.", "charges_tried": ["+2", "+1", "0"], "site": "4 of 6", "place_angstrom": [4.42, 3.62, 6.66], "the_host_cells_atoms_by_number_of_bonds_in_r2scan": {"O": {"2": 5, "3": 63, "4": 2}, "Sn": {"5": 5, "6": 28, "7": 2}}, "structure_before_relaxing_made_from_the_r2scan_host": {"lattice_angstrom": [[11.402, 0.117, -0.238], [0.113, 10.797, -0.205], [-0.235, -0.208, 10.659]], "positions_angstrom": {"O1": [2.22, 2.74, 1.47], "O2": [10.14, 9.42, 7.21], "O3": [3.36, 10.48, 5.67], "O4": [4.82, 5.14, 2.69], "O5": [4.59, 1.64, 4.82], "O6": [10.45, 1.57, 7.45], "O7": [7.07, 0.49, 0.12], "O8": [5.17, 8.5, 3.96], "O9": [1.44, 6.41, 10.57], "O10": [8.91, 8.32, 10.08], "O11": [3.49, 7.62, 2.02], "O12": [1.9, 9.0, 4.28], "O13": [7.4, 3.14, 1.18], "O14": [3.77, 1.87, 7.65], "O15": [5.37, 4.97, 5.31], "O16": [0.15, 0.41, 1.94], "O17": [3.04, 10.52, -0.05], "O18": [6.83, 8.38, 1.45], "O19": [1.16, 1.47, 4.65], "O20": [9.75, 6.86, 6.24], "O21": [1.24, 2.93, 6.63], "O22": [5.2, -0.11, 2.29], "O23": [4.04, 1.62, 10.19], "O24": [9.22, 9.83, 1.95], "O25": [0.78, 7.86, 6.42], "O26": [7.32, 1.51, 8.49], "O27": [4.08, 4.76, 0.13], "O28": [5.25, 10.15, 8.38], "O29": [9.71, 6.1, 0.91], "O30": [0.21, 1.46, 10.11], "O31": [10.88, 10.2, 4.36], "O32": [9.63, 2.24, 1.26], "O33": [7.23, 6.4, 6.62], "O34": [8.12, 0.89, 6.21], "O35": [3.98, 7.84, 10.3], "O36": [1.44, 0.55, 8.09], "O37": [11.1, 7.4, 3.46], "O38": [4.69, 7.66, 6.62], "O39": [7.44, 8.8, 7.42], "O40": [0.36, 9.16, 9.96], "O41": [5.99, 3.77, 9.64], "O42": [0.21, 4.2, 0.44], "O43": [2.89, 9.01, 8.07], "O44": [4.55, 4.91, 7.85], "O45": [6.12, 10.11, 5.53], "O46": [9.46, 0.08, 9.95], "O47": [8.53, 8.98, 4.76], "O48": [6.99, 6.7, 4.02], "O49": [4.88, 2.65, 2.16], "O50": [3.11, 3.71, 5.02], "O51": [2.17, 5.82, 7.39], "O52": [9.02, 3.25, 9.31], "O53": [7.16, 3.84, 6.95], "O54": [2.89, 0.24, 3.04], "O55": [7.54, 0.88, 3.23], "O56": [1.36, 5.55, 2.45], "O57": [0.16, 5.04, 5.16], "O58": [2.07, 3.61, 9.36], "O59": [10.77, 6.77, 8.64], "O60": [11.27, 3.57, 2.83], "O61": [9.79, 1.86, 4.08], "O62": [2.92, 6.83, 4.86], "O63": [10.98, 4.37, 7.98], "O64": [6.67, 5.95, 1.2], "O65": [8.96, 4.8, 3.41], "O66": [6.96, 3.39, 4.07], "O67": [8.33, 5.88, 9.1], "O68": [6.23, 6.97, 9.26], "O69": [9.41, 3.76, 5.83], "O70": [1.0, 8.77, 1.81], "Sn71": [8.86, 0.12, 4.51], "Sn72": [2.14, 4.84, 0.61], "Sn73": [2.79, 1.8, 5.85], "Sn74": [1.85, 7.33, 3.16], "Sn75": [6.54, 5.22, 8.24], "Sn76": [3.58, 5.39, 6.1], "Sn77": [9.15, 7.83, 8.05], "Sn78": [2.14, 8.26, 10.86], "Sn79": [5.74, 4.19, 1.05], "Sn80": [10.49, 8.4, 5.16], "Sn81": [8.48, 2.84, 2.86], "Sn82": [4.77, 8.16, 8.59], "Sn83": [5.46, 7.08, 2.52], "Sn84": [7.95, 7.13, 0.25], "Sn85": [10.74, 5.54, 2.77], "Sn86": [0.23, 2.34, 1.35], "Sn87": [2.69, 8.52, 6.11], "Sn88": [0.23, 5.89, 7.07], "Sn89": [6.62, 8.07, 5.49], "Sn90": [11.21, 3.16, 4.88], "Sn91": [10.58, 9.77, 0.51], "Sn92": [3.67, 1.19, 1.41], "Sn93": [4.03, 3.37, 9.06], "Sn94": [10.11, 5.09, 9.69], "Sn95": [1.11, 10.56, 3.38], "Sn96": [3.26, 0.17, 8.91], "Sn97": [7.62, 4.99, 5.15], "Sn98": [8.7, 2.59, 7.31], "Sn99": [7.24, 10.33, 1.57], "Sn100": [11.01, -0.07, 8.61], "Sn101": [0.64, 2.56, 8.49], "Sn102": [4.91, 3.5, 4.0], "Sn103": [6.89, 10.73, 7.26], "Sn104": [8.13, 1.72, 10.36], "Sn105": [4.68, 10.48, 4.02], "Mg106": [4.42, 3.62, 6.66]}}, "gap_in_hse06_ev": 2.2, "gap_in_r2scan_ev": 1.12, "levels": [{"charges": "+2/+1", "above_valence_edge_in_hse06_ev": null, "below_conduction_edge_in_hse06_ev": null, "notes_on_hse06": ["Here there is no value, as a carrier is spread over the cell at charge +1."]}, {"charges": "+1/0", "above_valence_edge_in_hse06_ev": null, "below_conduction_edge_in_hse06_ev": null, "notes_on_hse06": ["Here there is no value, as a carrier is spread over the cell at charge +1 and 0."]}], "states_in_hse06": [{"charge": "+2", "unpaired_electrons": 0, "lowest_of_the_charges_tried_at_fermi_levels": "throughout the gap", "formation_energy_in_r2scan_ev": -5.9, "correction_included_in_hse06_ev": 0.75, "bonds_of_the_added_Mg": "O at 1.95, O at 1.96, O at 1.96, O at 2.00, O at 2.41 Å", "other_minima": [{"uncorrected_energy_over_this_in_hse06_ev": 0.39, "unpaired_electrons": 0}], "unpaired_electrons_tried_in_either_method": [0], "starts": {"HSE06": 2, "r²SCAN": 7}, "largest_force_ev_per_angstrom": 0.012, "relaxed_positions_of_atoms_that_moved_over_0.15_angstrom": {"O22": [5.06, -0.12, 2.19], "O24": [9.16, 9.99, 2.01], "O55": [7.24, 0.57, 3.49], "O60": [11.05, 3.59, 2.83], "O61": [9.67, 1.81, 3.97], "O65": [8.89, 4.95, 3.48], "Sn71": [8.94, -0.02, 4.31], "Sn81": [8.65, 3.07, 2.78], "Sn102": [4.75, 3.57, 3.84], "Sn103": [6.96, 10.62, 7.38], "Mg106": [6.62, 1.58, 5.05]}}, {"charge": "+1", "unpaired_electrons": 1, "carriers": "some spread over the cell", "bonds_of_the_added_Mg": "O at 1.96, O at 1.96, O at 1.99, O at 2.02, O at 2.26 Å", "atoms_with_most_spin": [{"atom": "Sn89", "spin": 0.03, "from_the_added_atom_angstrom": 4.3, "bonds": "O at 2.04, O at 2.12, O at 2.13, O at 2.20, O at 2.22, O at 2.23, O at 2.25 Å"}], "unpaired_electrons_tried_in_either_method": [1], "starts": {"HSE06": 2, "r²SCAN": 13}, "largest_force_ev_per_angstrom": 0.011, "relaxed_positions_of_atoms_that_moved_over_0.15_angstrom": {"O24": [9.19, 9.97, 2.02], "O45": [6.12, 10.26, 5.53], "O55": [7.39, 0.78, 3.37], "Sn71": [8.97, 0.01, 4.32], "Sn102": [4.74, 3.59, 3.86], "Sn105": [4.53, 10.42, 3.96], "Mg106": [6.58, 1.53, 5.02]}}, {"charge": "0", "unpaired_electrons": 0, "carriers": "some spread over the cell", "bonds_of_the_added_Mg": "O at 1.96, O at 1.97, O at 2.00, O at 2.02, O at 2.22 Å", "other_minima": [{"uncorrected_energy_over_this_in_hse06_ev": 0.34, "unpaired_electrons": 0}], "unpaired_electrons_tried_in_either_method": [0, 2], "starts": {"HSE06": 2, "r²SCAN": 29}, "largest_force_ev_per_angstrom": 0.008, "relaxed_positions_of_atoms_that_moved_over_0.15_angstrom": {"O24": [9.18, 9.98, 2.03], "O45": [6.12, 10.29, 5.5], "O55": [7.41, 0.83, 3.35], "Sn71": [8.98, 0.02, 4.32], "Sn102": [4.73, 3.6, 3.86], "Sn105": [4.52, 10.42, 3.97], "Mg106": [6.56, 1.53, 5.02]}}]}